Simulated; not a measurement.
{"material": "PdSn with Zn on 1 of 12 Sn sites", "family": "alloyed compounds of solder joints and wire bonds", "design": {"compound": "PdSn", "pad_additive": "none", "pad_percent": 30, "solder_additive": "Zn", "solder_percent": 10}, "formula": "Pd12Sn11Zn", "started_from": "a measured structure of the plain compound (Wyckoff, Crystal Structures, volume 1, 1963; Crystallography Open Database 9008938)", "space_group_of_that_start": "Pnma", "method": "r²SCAN, at 0 K, with the cell and atoms relaxed and without spin–orbit coupling", "check_against_measurements": {"summary": "For plain compounds the change of volume passed its check against diffraction, where differences between two missed by 1.6 percentage points (root mean square, 106 crystals), or 2.1 for those of Fe and Co (19). So did an additive's effect on it in alloys without Fe or Co, missing by 0.8 in 10 series. The heat was compared with calorimetry on 52 crystals, and on 11 additions, whose effects it missed by 3.7 kJ for each mole of atoms, against a bar of 2.5, and the energy above rivals is unchecked.", "properties": {"change of volume": {"bar": "missed, with an error in an additive's effect of 1.01 percentage points in alloys with Fe or Co, the only ones that missed, against a bar of 1 and 1.7 for predicting no change", "least_change_taken_as_resolved": "2.2 percentage points"}, "heat of reaction": {"bar": "missed, with an error in a change of 11 kJ for each mole of atoms, against a bar of 8 and 27 for predicting no change", "least_change_taken_as_resolved": "11.1 kJ/mol of atoms"}}}, "warnings": "The compound is in the lowest of the ordered structures that were tried, which isn't always the one that is known, and it may form only when hot or under pressure. Most measured compounds of Cu, Ni, Fe and Co give out more heat than is calculated, so a positive heat needn't mean that one doesn't form. The rivals are the elements and a list of binary compounds, calculated in the same way, with no solid solutions or ternary compounds. Phonons aren't tested.", "volume_change_on_forming_from_the_solid_elements_percent": -7.71, "heat_of_formation_kJ_per_mole_of_atoms": -54.0, "energy_above_its_rivals_kJ_per_mole_of_atoms": 1.7, "rivals_lowest_mixture_by_shares_of_the_atoms": {"PdSn": 0.917, "PdZn": 0.083}, "largest_move_of_an_atom_on_relaxing_angstrom": 0.12, "largest_strain_of_the_cells_shape_percent": 2.2, "passes_the_test_of_stability": true, "test_of_stability": "On relaxing, no atom moves by over 0.6 Å and the cell's shape strains by at most 12%. The crystal also lies at most 5 kJ for each mole of atoms above its rivals, or, if the compound without additives already lies above its own rivals, at most 5 kJ more than that.", "volume_cubic_angstrom_per_atom": 19.1, "density_g_per_cm3": 9.593, "structure_before_relaxing": {"cell_angstrom": [[7.3106, 0.0, 0.0], [2.0834, 7.177, 0.0], [3.1438, 2.6249, 8.7915]], "symbols": ["Pd", "Pd", "Pd", "Pd", "Sn", "Sn", "Sn", "Sn", "Pd", "Pd", "Pd", "Pd", "Sn", "Sn", "Sn", "Sn", "Pd", "Pd", "Pd", "Pd", "Sn", "Zn", "Sn", "Sn"], "fractional_positions": [[0.85133, 0.04033, 0.14167], [0.81533, 0.62633, 0.19167], [0.194, 0.369, 0.313], [0.47267, 0.29767, 0.02033], [0.59867, 0.37067, 0.21933], [0.068, 0.296, 0.114], [0.508, 0.916, 0.174], [0.15867, 0.75067, 0.15933], [0.518, 0.707, 0.475], [0.482, 0.293, 0.525], [0.86067, 0.03567, 0.64633], [0.13933, 0.96433, 0.35367], [0.26533, 0.03733, 0.55267], [0.73467, 0.96267, 0.44733], [0.17467, 0.58267, 0.50733], [0.82533, 0.41733, 0.49267], [0.18467, 0.37367, 0.80833], [0.14867, 0.95967, 0.85833], [0.52733, 0.70233, 0.97967], [0.806, 0.631, 0.687], [0.932, 0.704, 0.886], [0.40133, 0.62933, 0.78067], [0.84133, 0.24933, 0.84067], [0.492, 0.084, 0.826]]}, "structure_after_relaxing": {"cell_angstrom": [[7.2496, -0.038, 0.0643], [2.0288, 7.2567, 0.1258], [3.1813, 2.7736, 8.7704]], "symbols": ["Pd", "Pd", "Pd", "Pd", "Sn", "Sn", "Sn", "Sn", "Pd", "Pd", "Pd", "Pd", "Sn", "Sn", "Sn", "Sn", "Pd", "Pd", "Pd", "Pd", "Sn", "Zn", "Sn", "Sn"], "fractional_positions": [[0.84889, 0.0437, 0.14698], [0.81795, 0.61879, 0.19099], [0.19126, 0.37178, 0.31902], [0.47784, 0.29952, 0.00797], [0.59384, 0.37257, 0.21006], [0.07917, 0.29634, 0.11489], [0.51678, 0.91167, 0.17457], [0.15412, 0.75388, 0.15544], [0.50536, 0.70968, 0.48439], [0.4836, 0.29274, 0.51916], [0.85938, 0.03901, 0.65076], [0.14094, 0.96065, 0.34956], [0.26326, 0.03075, 0.55198], [0.73616, 0.95745, 0.45605], [0.17471, 0.57902, 0.51183], [0.81328, 0.42378, 0.49433], [0.1913, 0.38857, 0.80576], [0.15308, 0.95129, 0.85712], [0.5264, 0.70772, 0.9761], [0.79495, 0.62363, 0.68969], [0.93307, 0.7001, 0.88026], [0.40549, 0.63227, 0.78699], [0.85507, 0.24439, 0.84471], [0.4841, 0.0907, 0.82137]]}, "additives_sites": "One ordered arrangement, the lowest that the learned potential PET-MAD found on relaxing candidates. It also gave the starting volume.", "unused_percentage": "Where the design's additive is \"none\", nothing is added, and the percentage beside it has no effect.", "run_times": ["search of arrangements with the learned potential PET-MAD (24 atoms): 28 s on 16 vCPUs (AMD EPYC).", "r²SCAN relaxation of the cell (24 atoms): 549 s on 16 vCPUs (AMD EPYC).", "r²SCAN relaxation of the cell (24 atoms): 668 s on 60 vCPUs (Intel Xeon).", "r²SCAN bands in the DFT code (24 atoms): 150 s on 60 vCPUs (Intel Xeon)."]}